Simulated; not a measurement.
{"formula": "TlNbCl6", "space_group": "C2/c", "property": "relaxed structure and formation energy", "method": {"name": "r²SCAN+rVV10", "program": "our DFT code", "known_error": "On compounds with a large volume per atom in our tests, it missed measured formation enthalpies by 0.06 eV per atom and volumes by 1.7% on average. Its competing phases and elements may have used any of our builds. Put on one zero, their energies agreed within 0.13 meV per atom in nine of ten, but about one magnetic run in fifty ended in another state."}, "notes": ["A learned potential took the relaxation's first steps, and DFT finished it. No distortion of lower symmetry was looked for, except any that an order of spins or orbitals brings, so the crystal may be unstable against one.", "The values with spin–orbit coupling rest on a further run, with no atom moved. All the others leave it out. In our tests on six compounds, our DFT code and VASP differed by 0.01 eV per atom on average in the coupling's effect on the formation energy.", "The hull is built from a list of measured and predicted phases of these elements, in the same method. Most of those were relaxed by a learned potential and then loosely by DFT, which in a few left the potential's cell as it was.", "In our tests the cohesive energies of 22 transition metals missed by 0.4 eV per atom on average, and a compound carries its elements' errors in proportion.", "Without spin–orbit coupling, which lowers free atoms of Tl, Pb, Bi and Po, the cohesive energy is too high.", "A label such as Cl1 counts that element's sites, in the structure's order.", "The formation energy is relative to hcp Tl, bcc Nb and Cl₂ molecules.", "Our list of phases has no other structure of this formula, so none was compared.", "The gap of a halide in r²SCAN+rVV10 is typically 25 to 35% too narrow, by our tests."], "values": {"formation_energy_eV_per_atom": -1.532, "energy_above_hull_meV_per_atom": 0, "cohesive_energy_eV_per_atom": 3.66, "band_gap_eV": 2.38, "gap_is_direct": false, "least_direct_gap_eV": 2.39, "density_g_per_cm3": 4.12, "volume_Å3_per_atom": 25.69, "magnetic_order": "none", "formation_energy_with_spin_orbit_eV_per_atom": -1.508, "band_gap_with_spin_orbit_eV": 2.36, "least_direct_gap_with_spin_orbit_eV": 2.36, "dimensions_of_bonding": 3, "is_polar": false, "nearest_neighbours_Å": {"Nb–Cl": 2.36, "Tl–Cl": 3.43}, "neighbours": {"Tl": "12 Cl at 3.43 to 3.58 Å [TlCl₁₂ anticuboctahedron]", "Nb": "6 Cl at 2.36 Å [NbCl₆ octahedron]", "Cl1": "1 Nb at 2.36 Å and 2 Tl at 3.44 and 3.58 Å", "Cl2": "1 Nb at 2.36 Å and 2 Tl at 3.43 and 3.45 Å", "Cl3": "1 Nb at 2.36 Å and 2 Tl at 3.43 and 3.48 Å"}, "lowest_mixture_of_other_formulas": [{"formula": "NbCl5", "space_group": "C2/m", "share_of_atoms": 0.75, "formation_energy_eV_per_atom": -1.579, "structure_is_from": "the Materials Project"}, {"formula": "TlCl", "space_group": "Pm-3m", "share_of_atoms": 0.25, "formation_energy_eV_per_atom": -1.214, "structure_is_from": "the Materials Project"}], "energy_above_that_mixture_meV_per_atom": -45}, "structure": {"cell": {"a": 11.685, "b": 6.094, "c": 11.768, "beta": 101.14}, "sites": [["Tl", "4e", 0, 0.0839, 0.25], ["Nb", "4c", 0.25, 0.25, 0], ["Cl", "8f", 0.076, 0.4031, 0.8936], ["Cl", "8f", 0.1447, 0.0671, 0.5329], ["Cl", "8f", 0.2121, 0.4086, 0.1722]], "relaxed_in": "r²SCAN+rVV10", "before_relaxation": {"source": "a calculated one from the Materials Project", "space_group": "C2/c", "cell": {"a": 11.883, "b": 6.241, "c": 11.983, "beta": 101.37}, "sites": [["Tl", "4e", 0, 0.0799, 0.25], ["Nb", "4c", 0.25, 0.25, 0], ["Cl", "8f", 0.0784, 0.401, 0.8937], ["Cl", "8f", 0.1455, 0.0618, 0.531], ["Cl", "8f", 0.2119, 0.4049, 0.1699]]}}, "notes_on_the_results": {"notes": ["Through its 12 Cl, Tl shares faces with 2 Nb, edges with 4 Tl and 2 Nb, and corners with 4 Tl and 2 Nb. Through its 6 Cl, Nb shares faces with 2 Tl, edges with 2 Tl, and corners with 2 Tl.", "No moments survive from a start with parallel spins.", "The band gap is indirect, from a point near k = (0.24, 0.33, −0.35) to Γ. The least direct gap lies at Γ. Here k is in the reciprocal axes of the conventional cell."]}, "run_times": {"relaxation_and_ground_state": ["Our DFT code, r²SCAN+rVV10 single point, 2 runs (16 atoms): 6 s (16 k-points) and 11 s (24 k-points, spin-polarised) on 4 vCPUs.", "Our DFT code, r²SCAN+rVV10 relaxation, 2 runs (16 atoms): 12 s (24 k-points, 7 steps) and 24 s (98 k-points, 2 steps) on 4 vCPUs.", "Our DFT code, r²SCAN+rVV10 single point with band energies (16 atoms, 24 k-points, bands at 79 k-points): 19 s on 4 vCPUs (AMD EPYC 9R45).", "Our DFT code, r²SCAN+rVV10 single point with band energies (16 atoms, 24 k-points, bands at 20 k-points): 5 s on 16 vCPUs (AMD EPYC).", "Our DFT code, r²SCAN+rVV10+SOC single point with band energies (16 atoms, 16 k-points, bands at 12 k-points): 8 s on 16 vCPUs (AMD EPYC).", "Together these used 8.3 vCPU-minutes."]}}